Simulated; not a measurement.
{"material": "amorphous SiO₂/largely crystalline HfO₂ with an oxide layer of 75% Zr and 25% Ga", "family": "dipole layers between amorphous silica and largely crystalline hafnia", "design": {"dopant": "Ga", "codopant": "Zr", "share": 75}, "added_cations_1e14_per_cm2": {"Ga": 1.81, "Zr": 5.44}, "method": "Learned potentials made this structure. NEP89 quenched the two films, and PET-MAD relaxed them, and then, with every mass set to 25 u, melted the middle of the stack at 5000 K, held it at 3200 K for 4.5 ps, cooled it to 1400 K in 9 ps and then to 100 K, and relaxed it. r²SCAN at 500 eV (PAW, Γ point, dipole correction) then relaxed it for up to 12 steps, towards 0.12 eV/Å. Atoms tagged 0 stayed where the potentials put them, and those tagged 2 moved as one body. The undoped stacks' and crystalline oxides' values were calculated beforehand in the DFT code, with the same PAW files. A threshold shift is the vacuum step of a blank, which is the same stack with a layer of HfO₂, less this stack's.", "check_against_measurements": "This method missed its check: for six elements, differences between mean shifts were 0.32 V off, where 0.25 was allowed and predicting no change gives 0.44. That supports a large change's direction, and not its size. The other quantities are unchecked. No measured shift was compared for Ga. No measured shift was compared for Zr.", "limits": "There is no silicon channel, gate metal or fixed charge, and the layer was put at the interface by hand. The potentials have no explicit long-range electrostatics. PET-MAD's energies favour large dipoles more than r²SCAN's do, so it probably exaggerates differences between layers. The slab's free faces can set its gap. The melt's height is fixed by an assumed volume for each oxide, which the added thickness mostly repeats.", "note": "This is one small glass. Its step scatters from glass to glass by 0.6 to 1.2 V, depending on the layer, so only the mean of many is a prediction. A state's shares are as the DFT code divides it among the atoms, and another division would give other shares.", "zero_of_the_shifts": "The blank only adds HfO₂ to HfO₂, which should shift nothing, yet its vacuum step lies 0.26 ± 0.05 V from that of the stack with no layer, for an unknown cause. So the zero of these shifts is unsure by about that much, and those from the blank were mostly more negative than the measured ones. This layer's mean shift is negative from the blank and positive from the stack with no layer, so the calculation doesn't show which way it moves a threshold.", "threshold_shift_of_all_cells_V": {"mean": -0.152, "standard_error": 0.068, "cells": 128, "mean_from_the_stack_with_no_layer": 0.113}, "r2SCAN": {"vacuum_step_hafnia_less_silica_eV": -0.102, "slab_gap_eV": 3.977, "highest_filled_state_shares": {"Si": 0.0, "O": 0.95, "Hf": 0.02, "Ga": 0.01, "Zr": 0.02}, "lowest_empty_state_shares": {"Si": 0.21, "O": 0.63, "Hf": 0.01, "Ga": 0.05, "Zr": 0.09}, "threshold_shift_V": -1.693, "largest_force_left_eV_per_angstrom": 0.115, "dopants": {"Ga": {"effective_coordination_number": 3.9, "oxygen_bond_angstrom": 1.858, "share_of_its_oxygens_on_Si": 0.38, "share_of_its_oxygens_on_Hf": 0.38}, "Zr": {"effective_coordination_number": 4.99, "oxygen_bond_angstrom": 2.065, "share_of_its_oxygens_on_Si": 0.09, "share_of_its_oxygens_on_Hf": 0.64}}, "Si_O_Si_bridges": 45, "oxygens_on_one_Si": 5, "O_O_bonds": 0}, "structure_from_the_learned_potentials": {"cell_angstrom": [10.5, 10.5, 29.0], "elements": "Si O O Si O O Si O O O O O O O O O O O Si Si O Si O O O O Si Si O O Si O O Si Si O Si O Si Si O O O O Si Si O O O O O O O Si Si O O O Si Si Si O O Si O O O Si O O O Si O O O O Hf O O O O Hf O O O O Hf O O O O O O Hf O Hf O O Hf O O O O Hf Hf Hf Hf Hf O Hf Hf Hf Hf O Hf Hf Hf O Hf O O O O Hf O Hf O O O O O O O O O O Hf O O Hf O Hf O O O O O O O Ga Ga O O O O Zr O Zr Zr O O O Zr O Zr O Zr", "tags": "00100110100011011001000010011011101100100111100001101101110010010111010111121121111211222212122221221222112121112122112211122111221212221122211211111111111111111111111", "positions_angstrom": [[9.808, 4.388, 6.005], [6.827, 3.411, 7.799], [9.809, 6.489, 11.843], [0.954, 9.727, 6.452], [6.502, 7.398, 5.456], [4.956, 6.73, 9.811], [2.97, 4.463, 9.071], [2.878, 5.903, 8.361], [8.536, 7.498, 9.792], [0.759, 0.532, 5.467], [5.803, 4.938, 6.008], [9.678, 7.114, 7.46], [8.124, 3.018, 14.037], [4.404, 0.486, 11.376], [9.866, 4.404, 7.62], [3.062, 8.35, 9.307], [1.166, 4.559, 12.157], [4.779, 7.23, 7.294], [6.358, 0.833, 6.44], [8.57, 0.013, 11.049], [8.28, 4.0, 5.611], [10.03, 7.358, 5.897], [0.396, 3.266, 5.512], [7.738, 0.859, 7.339], [6.368, 1.725, 12.565], [0.888, 8.255, 5.771], [6.811, 3.658, 6.202], [9.684, 7.836, 10.898], [1.919, 10.369, 10.849], [4.859, 0.7, 7.156], [0.132, 4.346, 9.011], [5.296, 6.051, 12.355], [8.868, 1.211, 12.089], [3.263, 0.778, 7.591], [5.834, 3.369, 9.093], [3.437, 4.776, 10.747], [3.914, 7.117, 8.637], [10.159, 9.804, 7.474], [5.92, 1.012, 11.188], [6.037, 6.415, 6.652], [4.265, 3.652, 8.618], [2.566, 8.203, 12.012], [5.966, 1.962, 9.858], [1.612, 3.612, 8.926], [5.081, 5.564, 10.892], [0.844, 1.93, 6.317], [7.196, 6.24, 7.81], [6.655, 10.052, 5.459], [10.175, 5.834, 5.33], [2.64, 2.416, 11.507], [9.698, 9.846, 16.395], [2.39, 1.992, 6.88], [0.634, 5.737, 9.752], [3.025, 1.026, 10.725], [7.415, 8.677, 5.854], [1.119, 10.221, 14.293], [9.756, 3.948, 10.368], [3.244, 1.165, 9.142], [9.21, 0.554, 7.986], [8.287, 7.394, 8.228], [0.03, 5.19, 11.195], [6.299, 2.237, 5.596], [8.869, 8.301, 5.209], [2.076, 8.747, 10.583], [10.222, 1.77, 7.517], [6.094, 4.472, 10.27], [6.956, 10.3, 10.906], [7.843, 1.622, 13.301], [7.6, 8.695, 7.496], [9.135, 0.403, 9.584], [2.43, 9.941, 7.12], [2.66, 3.934, 12.094], [6.228, 2.762, 19.821], [0.582, 8.257, 10.219], [6.23, 8.034, 19.923], [6.244, 8.999, 23.78], [2.796, 4.206, 18.582], [2.801, 7.914, 19.831], [2.746, 9.002, 23.781], [9.857, 2.737, 19.714], [1.103, 0.31, 18.026], [2.718, 9.365, 18.408], [7.905, 0.458, 18.186], [4.491, 6.596, 21.777], [6.038, 1.672, 16.004], [7.266, 6.043, 17.895], [4.489, 2.598, 23.353], [9.742, 6.56, 23.738], [0.993, 9.321, 21.968], [2.743, 3.747, 23.791], [9.864, 2.201, 16.371], [6.24, 1.306, 23.724], [2.744, 0.179, 20.062], [2.743, 10.436, 22.248], [0.985, 1.35, 21.768], [6.245, 10.437, 22.251], [4.489, 1.346, 21.768], [9.618, 5.434, 19.751], [9.744, 10.44, 22.254], [9.744, 9.004, 23.786], [2.742, 5.442, 20.18], [4.494, 9.319, 21.962], [7.993, 1.35, 21.772], [4.494, 7.852, 23.358], [1.062, 1.622, 19.649], [8.039, 1.769, 19.664], [0.99, 2.598, 23.358], [6.108, 4.244, 18.302], [6.238, 3.747, 23.781], [0.95, 6.82, 19.613], [7.979, 6.889, 19.643], [10.029, 4.083, 18.03], [7.996, 7.853, 23.359], [4.594, 8.204, 17.999], [6.241, 5.187, 22.257], [2.742, 5.188, 22.264], [4.552, 6.84, 19.675], [4.394, 5.522, 18.146], [0.994, 7.854, 23.363], [9.741, 1.308, 23.729], [6.558, 4.195, 16.243], [4.476, 0.284, 18.069], [2.782, 2.745, 20.038], [9.743, 5.19, 22.264], [7.996, 6.598, 21.776], [6.345, 9.531, 18.477], [9.812, 0.242, 20.088], [6.172, 0.241, 20.129], [7.994, 4.072, 21.971], [7.997, 9.321, 21.966], [8.001, 3.25, 18.127], [2.743, 6.559, 23.734], [0.973, 8.296, 18.181], [2.739, 1.305, 23.719], [0.992, 4.074, 21.976], [6.246, 6.557, 23.729], [7.637, 5.955, 15.954], [6.277, 9.393, 16.328], [4.488, 4.07, 21.966], [7.991, 2.601, 23.358], [9.74, 3.749, 23.79], [4.514, 1.631, 19.661], [2.63, 1.626, 15.792], [0.989, 6.601, 21.78], [4.413, 3.007, 18.079], [5.589, 6.409, 15.2], [9.74, 7.947, 19.957], [9.163, 9.14, 11.683], [3.242, 7.217, 14.578], [4.354, 5.849, 13.916], [8.101, 9.446, 15.5], [3.49, 4.283, 13.395], [9.24, 4.853, 16.319], [8.138, 7.681, 15.153], [7.975, 0.533, 14.514], [7.83, 2.578, 16.007], [4.399, 9.777, 14.393], [2.593, 9.04, 13.882], [4.353, 0.74, 15.983], [6.234, 5.442, 20.112], [2.978, 9.325, 16.339], [1.256, 2.966, 18.039], [4.71, 8.127, 15.919], [8.036, 8.416, 18.204], [9.758, 9.473, 18.445], [1.152, 5.465, 18.105], [0.749, 0.823, 15.997]]}, "structure_after_r2SCAN": {"cell_angstrom": [10.5, 10.5, 29.0], "elements": "Si O O Si O O Si O O O O O O O O O O O Si Si O Si O O O O Si Si O O Si O O Si Si O Si O Si Si O O O O Si Si O O O O O O O Si Si O O O Si Si Si O O Si O O O Si O O O Si O O O O Hf O O O O Hf O O O O Hf O O O O O O Hf O Hf O O Hf O O O O Hf Hf Hf Hf Hf O Hf Hf Hf Hf O Hf Hf Hf O Hf O O O O Hf O Hf O O O O O O O O O O Hf O O Hf O Hf O O O O O O O Ga Ga O O O O Zr O Zr Zr O O O Zr O Zr O Zr", "tags": "00100110100011011001000010011011101100100111100001101101110010010111010111121121111211222212122221221222112121112122112211122111221212221122211211111111111111111111111", "positions_angstrom": [[9.808, 4.388, 6.005], [6.827, 3.411, 7.799], [9.797, 6.434, 11.825], [0.954, 9.727, 6.452], [6.502, 7.398, 5.456], [4.932, 6.694, 9.82], [2.967, 4.459, 9.065], [2.878, 5.903, 8.361], [8.518, 7.455, 9.788], [0.759, 0.532, 5.467], [5.803, 4.938, 6.008], [9.678, 7.114, 7.46], [8.102, 2.832, 14.016], [4.391, 0.4, 11.312], [9.866, 4.404, 7.62], [3.053, 8.347, 9.278], [1.17, 4.505, 12.138], [4.779, 7.23, 7.294], [6.358, 0.833, 6.44], [8.55, -0.058, 11.009], [8.28, 4.0, 5.611], [10.03, 7.358, 5.897], [0.396, 3.266, 5.512], [7.738, 0.859, 7.339], [6.346, 1.575, 12.534], [0.888, 8.255, 5.771], [6.811, 3.658, 6.202], [9.674, 7.785, 10.889], [1.9, 10.294, 10.834], [4.859, 0.7, 7.156], [0.138, 4.32, 9.007], [5.301, 5.935, 12.364], [8.838, 1.144, 12.029], [3.263, 0.778, 7.591], [5.828, 3.344, 9.092], [3.425, 4.723, 10.738], [3.914, 7.117, 8.637], [10.159, 9.804, 7.474], [5.907, 0.923, 11.135], [6.037, 6.415, 6.652], [4.265, 3.652, 8.618], [2.541, 8.061, 11.953], [5.943, 1.93, 9.841], [1.616, 3.602, 8.887], [5.073, 5.514, 10.887], [0.844, 1.93, 6.317], [7.196, 6.24, 7.81], [6.655, 10.052, 5.459], [10.175, 5.834, 5.33], [2.596, 2.342, 11.458], [9.678, 9.584, 16.311], [2.39, 1.992, 6.88], [0.636, 5.706, 9.752], [3.001, 0.948, 10.711], [7.415, 8.677, 5.854], [1.068, 9.962, 14.235], [9.765, 3.907, 10.353], [3.216, 1.14, 9.135], [9.21, 0.554, 7.986], [8.287, 7.394, 8.228], [0.03, 5.143, 11.192], [6.299, 2.237, 5.596], [8.869, 8.301, 5.209], [2.053, 8.678, 10.564], [10.222, 1.77, 7.517], [6.105, 4.449, 10.252], [6.944, 10.227, 10.795], [7.82, 1.448, 13.273], [7.6, 8.695, 7.496], [9.153, 0.36, 9.568], [2.43, 9.941, 7.12], [2.644, 3.842, 12.065], [6.199, 2.471, 19.723], [0.553, 8.212, 10.18], [6.212, 7.742, 19.834], [6.226, 8.69, 23.678], [2.774, 3.898, 18.479], [2.788, 7.62, 19.733], [2.728, 8.692, 23.68], [9.837, 2.441, 19.623], [1.092, 0.01, 17.937], [2.701, 9.066, 18.321], [7.875, 0.186, 18.081], [4.473, 6.287, 21.675], [6.039, 1.428, 15.897], [7.26, 5.763, 17.823], [4.471, 2.289, 23.251], [9.725, 6.251, 23.636], [0.975, 9.011, 21.866], [2.725, 3.437, 23.689], [9.837, 1.915, 16.273], [6.222, 0.996, 23.622], [2.73, -0.122, 19.956], [2.725, 10.126, 22.146], [0.967, 1.041, 21.666], [6.227, 10.127, 22.149], [4.471, 1.036, 21.666], [9.605, 5.137, 19.668], [9.726, 10.131, 22.152], [9.726, 8.694, 23.684], [2.73, 5.141, 20.073], [4.476, 9.009, 21.86], [7.975, 1.04, 21.67], [4.477, 7.543, 23.256], [1.04, 1.326, 19.561], [8.011, 1.472, 19.574], [0.972, 2.289, 23.256], [6.077, 3.96, 18.215], [6.22, 3.438, 23.679], [0.942, 6.525, 19.519], [7.965, 6.606, 19.563], [10.015, 3.804, 17.975], [7.978, 7.543, 23.257], [4.587, 7.915, 17.908], [6.223, 4.877, 22.155], [2.724, 4.878, 22.162], [4.537, 6.538, 19.582], [4.37, 5.228, 18.046], [0.976, 7.545, 23.261], [9.723, 0.998, 23.627], [6.529, 3.951, 16.168], [4.472, -0.012, 17.975], [2.761, 2.45, 19.938], [9.725, 4.881, 22.163], [7.978, 6.289, 21.674], [6.339, 9.239, 18.398], [9.793, -0.058, 19.981], [6.161, -0.049, 20.03], [7.976, 3.763, 21.869], [7.979, 9.012, 21.864], [7.981, 2.97, 18.058], [2.725, 6.25, 23.632], [0.966, 7.991, 18.075], [2.721, 0.996, 23.617], [0.974, 3.764, 21.874], [6.228, 6.247, 23.627], [7.646, 5.686, 15.894], [6.274, 9.149, 16.234], [4.47, 3.76, 21.864], [7.973, 2.291, 23.256], [9.722, 3.44, 23.688], [4.495, 1.338, 19.569], [2.624, 1.356, 15.688], [0.971, 6.292, 21.678], [4.391, 2.697, 17.968], [5.603, 6.183, 15.174], [9.735, 7.656, 19.859], [9.138, 9.082, 11.665], [3.242, 6.976, 14.527], [4.374, 5.63, 13.917], [8.097, 9.197, 15.407], [3.502, 4.1, 13.358], [9.219, 4.55, 16.258], [8.144, 7.423, 15.094], [7.964, 0.281, 14.396], [7.824, 2.339, 15.969], [4.376, 9.561, 14.317], [2.575, 8.816, 13.879], [4.36, 0.508, 15.921], [6.212, 5.148, 20.01], [2.959, 9.053, 16.243], [1.229, 2.657, 17.938], [4.717, 7.893, 15.853], [8.024, 8.131, 18.115], [9.755, 9.168, 18.348], [1.134, 5.168, 18.017], [0.739, 0.577, 15.934]]}, "run_times": ["melt and quench of 2 cells with the learned potential PET-MAD, 64 runs (167 atoms): 3,161 to 8,061 s each on 4 vCPUs (AMD EPYC).", "r²SCAN relaxation, 128 runs (167 atoms): 102 to 1,540 s each on 16 vCPUs (AMD EPYC, Intel Xeon).", "HSE06 single point, 4 runs (167 atoms): 429 to 644 s each on 16 vCPUs (AMD EPYC)."]}